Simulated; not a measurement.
{"formula": "ZrTe3O8", "space_group": "Ia-3", "property": "point defect", "of": {"defect": "Te vacancy"}, "method": {"name": "r²SCAN supercell at one k-point, searched from several starting structures in PBEsol, corrected for its size, and set against HSE06's band edges", "program": "VASP 6.6.1, with our DFT code for the band edges and the permittivity, and pydefect 0.10.1 for the correction"}, "notes": ["Charges from +2 to −4 were calculated, in a supercell of 48 atoms whose images lie 9.9 Å apart. There, at one mean-value k-point, away from Γ, VASP relaxed 52 defect structures with PBEsol, and then, with r²SCAN, the best at each charge that the defect held. A relaxation stops, often at its first step in the second functional, once it is predicted to gain under 4 meV more in the first or 8 meV in the second, and that gain is counted. One that runs out of steps may have up to 50 meV left. The size correction (after Kumagai and Oba) uses a static permittivity taken as over 200. In our DFT code's perturbation theory with r²SCAN a polar vibration is imaginary, at 74i cm⁻¹, so the crystal has no static permittivity of its own, and that vibration is taken as real and very soft.", "The band edges are HSE06's, by our DFT code, 5.1 eV apart. Aligned by the mean electrostatic potential, HSE06's valence-band top lies 0.51 eV below r²SCAN's, and its conduction-band bottom 0.33 eV above r²SCAN's, whose gap is 4.24 eV with the supercell's settings. These values leave out spin–orbit coupling, which narrows the ground state's gap by 0.16 eV. Unless it is said below, a deep level stays put while those edges move, so its depth changes by that edge's shift.", "Each charge's spin was chosen at a k-point that splits degenerate levels, and in PBEsol unless another came close there, so a higher one may be the true one. Only the nearest neighbours are listed, so longer bonds may be left out.", "The remaining notes are on the crystal's structure and ground state.", "The gap in r²SCAN is typically 20 to 30% too narrow, by our tests.", "With spin–orbit coupling a gap in r²SCAN is usually too narrow, so it needn't be nearer the real one than the gap without."], "caution": "Some of these results are doubtful; see the notes after them.", "structure": {"cell": {"a": 11.391}, "sites": [["Zr", "8a", 0, 0, 0], ["Te", "24d", 0.203, 0, 0.25], ["O", "16c", 0.1667, 0.1667, 0.1667], ["O", "48e", 0.0637, 0.1394, 0.5996]], "relaxed_in": "r²SCAN", "starting_structure": "a measured one from the Crystallography Open Database"}, "values": {"stable_charges": null, "transition_levels": null, "formation_energy_with_fermi_level_at_valence_band_top_eV": null, "formation_energy_with_fermi_level_in_mid_gap_eV": null}, "ground_state": {"method": "r²SCAN", "program": "our DFT code", "energy_above_hull_meV_per_atom": 0, "magnetic_order": "none"}, "notes_on_the_results": {"notes": ["By its imaginary polar vibration the perfect crystal would distort at 0 K, and these numbers are for the undistorted form.", "The defect's levels aren't settled, since at a charge of +1 a run didn't finish or didn't settle, and at a charge of −2 the whole cell rearranged. Started from the same rearrangement, the perfect supercell gains nothing that matters in PBEsol, so the rearrangement is the defect's own, and reaches too far for this cell.", "The study goes on without counting those runs of the defect, so none of the numbers below is settled. As the Fermi level rises through the gap, the defect's charge goes from +2 to +1, then 0, then −4. (+2/+1) lies 1.65 eV above the valence-band top and 3.43 eV below the conduction-band bottom. (+1/0) lies 1.70 eV above the valence-band top and 3.38 eV below the conduction-band bottom. (0/−4) lies 1.86 eV above the valence-band top and 3.22 eV below the conduction-band bottom. It takes more than one electron at once (negative U), and there the charge −1 lies 0.38 eV higher, −2 lies 0.53 eV higher and −3 lies 0.38 eV higher with its hole self-trapped (and its self-interaction taken out).", "At a charge of −4, its 4 nearest O (at first 1.87 to 2.16 Å away) move about 0.25 Å outwards. At a charge of 0, with two unpaired electrons and 95% of the atoms' spin on two O, one O atom nearby moves 1.3 Å towards the site, and then has 1 O at 1.22 Å, while one other O atom moves 0.7 Å. At a charge of +1, with one unpaired electron and 95% of the atoms' spin on three O, one O atom nearby moves 1.7 Å towards the site, and then has 2 O at 1.34 to 1.39 Å. At a charge of +2, with two unpaired electrons and 98% of the atoms' spin on two O, one O atom nearby moves 2.0 Å away from the site, and then has 1 Te at 1.79 Å, while one other O atom moves 1.3 Å towards the site, and two O have formed a bond of 1.22 Å.", "Formation energy, not settled: 1.68 eV with the Fermi level in mid-gap (1.05 eV at the valence-band top and −8.49 eV at the conduction-band bottom), under the conditions of growth that favour the defect most, with a chemical potential, counted from the element at 0 K, of −1.06 eV for Te, in equilibrium with O₂ gas at 1000 K and 1 bar and solid ZrO₂ from the Materials Project. Under the conditions that favour it least, it costs 1.06 eV more. Where the energy is below zero, the defect would form until it had moved the Fermi level.", "At a charge of 0 the defect can capture an electron from the conduction-band bottom, which frees 2.84 eV. Its luminescence isn't settled, since its levels aren't, so these numbers are only for information. The atoms then move, by 21.1 amu^½ Å in mass-weighted distance, and give 1.83 eV to phonons, so the emission peaks at 1.02 eV. Of that relaxation, 0.50 eV is the correction for the cell's size, mostly for the ions' polarisation beyond it. The motion and its forces are only those within the cell. By the forces that set off that motion, the phonons' mean energy is 89 meV, and so the Huang–Rhys factor is 21. That makes the band 0.95 eV wide at half its height in the cold, and 0.98 eV at 300 K. The two states' parabolas cross 0.14 eV up, which is the classical barrier to capture without light. Any error in HSE06's gap passes into these energies. This capture is at the level (0/−1), 2.24 eV above the valence-band top and 2.84 eV below the conduction-band bottom. That isn't among the levels above, since the state at a charge of −1 misses being stable by 0.38 eV where it comes nearest. In that state, with one unpaired electron and 94% of the atoms' spin on two O, one O atom nearby moves 1.2 Å, and then has 1 O at 1.33 Å.", "At a charge of +2, +1, −2 and −4 at least one starting structure didn't settle, or rearranged the whole cell, and is left out. At a charge of −2 or above, the vacancy's holes can bond the anions around it in many ways. So further starting structures brought those anions together, or moved one towards the empty site. The most promising new structures, if any, were also relaxed in r²SCAN, and count where it finds them clearly lower. A still lower one isn't ruled out.", "These further numbers aren't settled. Another state at a charge of −2 isn't counted, since the whole cell rearranged. If it is counted, then by r²SCAN's own states, at +2, +1, 0, −1, −2, −3 and −4, without the trapped one, (0/−2) lies 1.73 eV above the valence-band top, and (−2/−4) lies 1.99 eV above the valence-band top.", "The remaining notes are on the crystal's structure and ground state.", "The ground state's band edges weren't searched for again with spin–orbit coupling, so its gap with that may be too wide."], "on_the_method": {"known_error": "This sort of defect wasn't checked systematically, but donors' levels deeper than 0.1 eV were 0.4 eV from measured ones on average, and anion vacancies' 0.6 eV; formation energies were 0.5 eV off for Schottky and Frenkel pairs, nearly all in halides, and a like calculation of neutral oxygen vacancies was 0.8 eV off."}}, "run_times": {"this_property": ["Our DFT code, r²SCAN single point (48 atoms, 3×3×3 k-mesh): 28 s on 4 vCPUs (Intel Xeon).", "Our DFT code, HSE06 single point (48 atoms, 2×2×2 k-mesh): 1.9 min on 16 vCPUs (Intel Xeon).", "Our DFT code, r²SCAN single point with band energies (48 atoms, 3×3×3 k-mesh, bands at 4 k-points): 11 s on 16 vCPUs (Intel Xeon).", "Our DFT code, r²SCAN DFPT Γ-point phonons, permittivity and Born charges with their ground state (48 atoms, 3×3×3 k-mesh, further k-points of its own for the field's response): 2.7 min on 16 vCPUs (AMD EPYC).", "pydefect, finite-size charge corrections, 55 runs: 1 to 4 s each on 4 vCPUs, summing to 2.0 min.", "Its runs, timed or not, include those on the perfect crystal, and any on an element, but not those behind its hull of competing phases."]}}